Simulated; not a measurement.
{"formula": "La6Rh3Te", "space_group": "P2_1/m", "property": "Bader charges", "method": {"name": "r²SCAN, with Bader's analysis of the density", "program": "our DFT code", "known_error": "In our tests on over 100 crystals, our DFT code's and VASP's mean charges of an element differed by 0.01 e in the median, and by about 0.3 e at most, in perchlorates, where our DFT code's match a calculation with all the electrons."}, "notes": ["Sites are numbered by element in the order of the structure's list, and are given only where an element's atoms differ by 0.05 e or more.", "A Bader charge is not an oxidation state: in a salt it's usually smaller, and in an alloy it also counts how the atoms share the space.", "Our own script averages the atoms' charges, and gives any maximum of the density on a bond between two like atoms of a non-metal or metalloid to those atoms.", "Electrons between the atoms, as in an electride, count as an atom's unless the density has a maximum there.", "The values leave out spin–orbit coupling."], "values": {"mean_charges_e": {"La": 1.21, "Rh": -1.95, "Te": -1.41}, "charges_of_unlike_sites_e": {"La1": 1.07, "La2": 1.19, "La3": 1.37, "La4": 1.26, "La5": 1.15, "La6": 1.23, "Rh1": -1.91, "Rh2": -1.95, "Rh3": -2.0}, "mean_basin_volumes_Å3": {"La": 26.9, "Rh": 33.6, "Te": 44.5}}, "structure": {"cell": {"a": 12.274, "b": 4.253, "c": 12.412, "beta": 108.57}, "sites": [["La", "2e", 0.0345, 0.25, 0.4015], ["La", "2e", 0.1106, 0.25, 0.9563], ["La", "2e", 0.3519, 0.25, 0.5509], ["La", "2e", 0.5751, 0.25, 0.9077], ["La", "2e", 0.7391, 0.25, 0.2214], ["La", "2e", 0.8024, 0.25, 0.741], ["Rh", "2e", 0.0284, 0.25, 0.1667], ["Rh", "2e", 0.3439, 0.25, 0.9224], ["Rh", "2e", 0.8147, 0.25, 0.5017], ["Te", "2e", 0.4338, 0.25, 0.3167]], "relaxed_in": "r²SCAN", "starting_structure": "a calculated one from the Alexandria database"}, "ground_state": {"method": "r²SCAN", "program": "our DFT code", "energy_above_hull_meV_per_atom": 18, "magnetic_order": "none"}, "run_times": {"this_property": ["Our DFT code, r²SCAN single point with Bader charges (20 atoms, 144 k-points): 61 s on 16 vCPUs (Intel Xeon)."]}}